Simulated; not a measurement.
{"formula": "AgInTeS", "space_group": "Cc", "property": "orbital make-up of the electronic states", "method": {"name": "r²SCAN+rVV10, with Löwdin's projections of the states", "program": "our DFT code", "known_error": "In our tests on 61 crystals, our DFT code and VASP agreed within 0.05 eV on a centre and 1 point on a share nine times in ten, but another choice of orbitals often changes a share by 10 to 60% of itself, and typically moves a centre by 0.1 eV, or by 0.3 for an early metal's d and 0.7 for a metal's p."}, "notes": ["Our DFT code projects the states on free atoms' orbitals, made orthogonal by Löwdin's method, and our own script averages over energy, so counts and shares are approximate.", "A shell's centre is the mean energy of the middle 80% of its filled states, over all its element's atoms, and its marks are the means around their 10% and 90% points. Its count includes its share of the bonds, so a formally empty shell has one too.", "Energies are from the valence-band top, and states are counted down to −12 eV, or −17 for In 5s, In 5p, Te 5s, Te 5p and S 3p. A shell may have gaps between its marks, so its centre is a mean and needn't be a level. Weight in a distant band can pull a mark far out, and the centre too.", "The shares of the highest filled and the lowest empty state are means over any states that are degenerate with them. Those within 0.3 eV can differ, since a flatter band nearby can outweigh that state.", "The rest of the states lies in shells that aren't named, such as most elements' outer s, or in no orbital, as between the atoms. At the lowest empty state it is so large that the named shells are a poor description. Most metals' empty p shells aren't projected on, so their neighbours' counts and shares take in part of that weight.", "These states are calculated without spin–orbit coupling, which would split In 5p and Te 5p.", "The remaining notes are on the crystal's structure and ground state.", "r²SCAN+rVV10 puts Cu's and Ag's filled d levels too high, so such a compound's gap is typically 0.6 to 1.1 eV too narrow, and can close."], "caution": "Some of these results are doubtful; see the notes after them.", "values": {"filled_shells": {"Ag 4d": {"electrons_per_atom": 9.9, "centre_eV": -3.47, "lower_mark_eV": -4.5, "upper_mark_eV": -1.6}, "In 5s": {"electrons_per_atom": 1.0, "centre_eV": -6.38, "lower_mark_eV": -12.3, "upper_mark_eV": -3.1}, "In 5p": {"electrons_per_atom": 1.6, "centre_eV": null, "lower_mark_eV": null, "upper_mark_eV": -1.5}, "Te 5s": {"electrons_per_atom": 1.7, "centre_eV": -11.05, "lower_mark_eV": -11.5, "upper_mark_eV": -7.4}, "Te 5p": {"electrons_per_atom": 4.5, "centre_eV": -2.41, "lower_mark_eV": -4.9, "upper_mark_eV": -0.5}, "S 3p": {"electrons_per_atom": 4.8, "centre_eV": -3.35, "lower_mark_eV": -5.7, "upper_mark_eV": -1.0}}, "shares_within_0.3_eV_of_the_valence_band_top_percent": {"Te 5p": 55, "S 3p": 20, "Ag 4d": 18, "In 5p": 3, "the rest": 3}, "shares_within_0.3_eV_of_the_conduction_band_bottom_percent": {"In 5s": 29, "Te 5p": 15, "Te 5s": 9, "S 3p": 7, "Ag 4d": 2, "In 5p": 1, "the rest": 37}, "shares_of_the_highest_filled_state_percent": {"Te 5p": 51, "S 3p": 26, "Ag 4d": 19, "In 5p": 2, "the rest": 2}, "shares_of_the_lowest_empty_state_percent": {"In 5s": 31, "Te 5s": 11, "Te 5p": 11, "S 3p": 2, "In 5p": 1, "Ag 4d": 1, "the rest": 44}}, "structure": {"cell": {"a": 8.686, "b": 8.733, "c": 7.319, "beta": 124.99}, "sites": [["Ag", "4a", 0, 0.158, 0], ["In", "4a", 0.0338, 0.3859, 0.5003], ["Te", "4a", 0.1425, 0.1167, 0.7463], ["S", "4a", 0.1462, 0.3861, 0.2535]], "relaxed_in": "r²SCAN+rVV10", "starting_structure": "a calculated one from the Open Quantum Materials Database"}, "ground_state": {"method": "r²SCAN+rVV10", "program": "our DFT code", "energy_above_hull_meV_per_atom": 34, "magnetic_order": "none"}, "notes_on_the_results": {"notes": ["Part of In 5p lies far down, among the s bands, which pull its lower mark down to −12.5 eV, and can pull its centre too, which comes out at −5.20 eV, so neither is given as a value.", "At the conduction-band bottom the band is so light that few k-points lie near it, so the shares within 0.3 eV of it may be off by 10 points."]}, "run_times": {"this_property": ["Our DFT code, r²SCAN+rVV10 single point with density of states (8 atoms, 180 k-points, 10×10×10 k-mesh for the density of states): 37 s on 16 vCPUs (AMD EPYC)."]}}